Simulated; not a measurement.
{"formula": "CaPbCdCl6", "space_group": "P-31c", "property": "refractive index and optical absorption", "method": {"name": "r²SCAN+rVV10 by independent particles, moved to HSE06's gap, without excitons, local fields, phonons or spin–orbit coupling", "program": "dft", "known_error": "In our tests on 54 crystals with direct gaps over 1.2 eV, it missed the refractive index measured below the gap by 3% on average, while Abbe numbers were about a quarter too high, and absorption near the edge was often only half the measured."}, "notes": ["The onsets share the error of HSE06's gap. In our tests on ten halides of Tl or Pb, HSE06 without spin–orbit coupling missed the measured gap by 0.3 eV on average, either way.", "In our tests on five halides of Tl or Pb, HSE06's gap with the coupling was 0.4 to 1.0 eV narrower than the measured one.", "The remaining notes are on the crystal's structure and ground state.", "Without spin–orbit coupling, the gap in r²SCAN+rVV10 of a halide of Tl or Pb is typically about 10% too narrow.", "With spin–orbit coupling a gap in r²SCAN+rVV10 is usually too narrow, so it needn't be nearer the real one than the gap without."], "caution": "Some of these results are doubtful; see the notes after them.", "values": {"refractive_index_at_long_wavelengths": 1.87, "electronic_permittivity": 3.48, "refractive_index_at_589_nm": 1.91, "refractive_index_at_589_nm_by_polarisation": {"across c": 1.92, "along c": 1.9}, "birefringence_at_long_wavelengths": 0.019, "birefringence_at_589_nm": 0.02, "abbe_number": 27, "onset_of_direct_absorption_at_1_per_μm_eV": 4.86, "onset_above_band_gap_eV": 0.15, "onset_of_direct_absorption_at_10_per_μm_eV": 4.95, "direct_absorption_at_589_nm_per_μm": 0, "efficiency_of_an_ideal_solar_cell_0.5_μm_thick_by_direct_absorption_percent": 0.0}, "structure": {"cell": {"a": 6.851, "c": 12.317}, "sites": [["Ca", "2c", "1/3", "2/3", 0.25], ["Pb", "2b", 0, 0, 0], ["Cd", "2d", "2/3", "1/3", 0.25], ["Cl", "12i", 0.0106, 0.3585, 0.6287]], "relaxed_in": "r²SCAN+rVV10", "starting_structure": "a calculated one from the Alexandria database"}, "ground_state": {"method": "r²SCAN+rVV10", "program": "dft", "energy_above_hull_meV_per_atom": 34, "magnetic_order": "none"}, "notes_on_the_results": {"notes": ["Every transition is moved up by 0.61 eV, which makes the least direct gap 4.84 eV, as in HSE06. The band gap in HSE06 is 4.71 eV, and without phonons nothing is absorbed between the two.", "The transition across r²SCAN+rVV10's least direct gap, at Γ, is allowed: its Kane energy 2|p|²/m is 1.66 eV, as a mean over polarisations (0.00 across c and 5.0 along c).", "The polarisations' onsets lie close together: their spread, from where one reaches 1 per μm to where all do, is 0.02 eV.", "Up to 12 eV, the mean ε₂, smoothed by 0.1 eV, has 5 peaks, of which the lowest in energy and the most prominent are 1.6 at 5.2 eV, 5.2 at 6.0 eV, 5.0 at 6.5 eV and 4.0 at 10.3 eV.", "Spin–orbit coupling, which is left out, narrows the least direct gap by 0.72 eV, and may move the onsets by as much."]}, "run_times": {"this_property": ["HSE06 single point with band energies (18 atoms, 12 k-points, bands at 4 k-points): 28 s on 16 vCPUs (Intel Xeon).", "r²SCAN+rVV10 single point with independent-particle optics (18 atoms, 48 k-points, 185 bands, k·p interpolation between the k-points): 2.3 min on 4 vCPUs (Intel Xeon).", "r²SCAN+rVV10 single point with independent-particle optics (18 atoms, 48 k-points, 1 k-point for the optics, 54 empty bands): 58 s on 4 vCPUs (Intel Xeon).", "Together these used 20 vCPU-minutes."]}}